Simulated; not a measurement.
{"fragment": "CuO(hfac)", "formula": "CuC5HO3F6", "abbreviations": {"hfac": "hexafluoroacetylacetonate, C5HO2F6"}, "face": "Cu(111)", "about": "Part of a network of reactions for the thermal atomic layer deposition of Cu on itself. The slab was cut from the crystal at rev-vdW-DF2's lattice (a = 3.608 Å), and is 6.2 Å thick, with its lowest 50% of atoms held. In rev-vdW-DF2's tests of this slab with Cl, CO and an adatom, a finer k-mesh than the energies' moved an energy of adsorption by up to 0.02 eV (1.4%), a wider cell (where the site was the same) by 0.03 eV (2.2%), and more held layers by 0.04 eV (3.0%), where the percentages are of those energies' mean size.", "method": "Plane-wave PAW DFT. rev-vdW-DF2 made the structures and vibrations, from starts that learned potentials proposed, and r²SCAN+rVV10, optB88-vdW and RPBE are single points on those structures. optB88-vdW is close kin to rev-vdW-DF2, so their agreement shows little, and RPBE has no dispersion, so it binds large fragments too weakly. A star marks what is adsorbed. Each fragment is alone in its cell on a clean face, where a film that grows is crowded and rough. Energies are electronic, with no zero-point energy unless they say so. The slab is Cu100, with its lowest 50 atoms held, in a cell of 1.41 nm² by 25 Å, with a dipole correction. Its k-mesh is 2×2 shifted for structures and 3×3 shifted for energies, which are extrapolated from a Gaussian smearing of 0.2 eV. Each energy had a search for lower electronic states. rev-vdW-DF2's also tested for a magnet, and the other methods have spin only where it found one. Free molecules and solids were relaxed in rev-vdW-DF2 too, in cells and meshes of their own, and each method has one cutoff for them and the slab. Atoms count as bonded within 1.22 times the sum of their covalent radii plus 0.1 Å, and hollows of different stacking aren't told apart. Wavenumbers are with the slab held still, so by the reduced mass the stretch of a bond to one of its atoms is too low, by up to about half where that atom is much the lighter.", "search": "The learned potential PET-MAD relaxed 112 starts, which were made by docking it at random sites. It then tried 96 changes to the lowest. Another learned potential relaxed 144 more starts. DFT relaxed 4 of the proposed structures.", "known_errors": ["Against 9 binding energies of H, O and small molecules on Ru, Rh and Ir, derived from measurements, the mean absolute error was 0.33 eV (29% of the mean size) in rev-vdW-DF2, 0.49 (43%) in r²SCAN+rVV10, 0.33 (29%) in optB88-vdW and 0.29 (25%) in RPBE. In rev-vdW-DF2, all of them were too strong. RPBE's error is mostly that of NH₃ and two alkanes, which it binds too weakly or not at all. In rev-vdW-DF2, 7 differences between them of over 0.2 eV (0.61 on average) were 25% off, and 100% had the right sign. So rev-vdW-DF2 missed our pass mark (0.2 eV and 25%, with differences under 50% off and 85% right in sign). Trends between faces are barely tested. No measured case had a halogen, a precursor or a large ligand, or was on Mo or a compound.", "In all 26 whole reactions that were checked against tabulated enthalpies (of metal halides, carbonyls and RuO₄), all four methods put the way from the gaseous precursor to the film too far uphill, by a mean 1.6 to 1.9 eV a molecule (47% to 57% of the mean size). Their spread doesn't show this error, and how it's shared among the steps is unknown.", "A random 75 early fragments were searched again, about three times as hard and from another seed. In rev-vdW-DF2 that found a state over 0.1 eV lower (3% of a mean formation energy) in 6 of them, by at most 0.8 eV. The larger ones among them had had about 50 to 65 starts on PET-MAD, where later ones have 112."], "first_starts_that_became_something_else_on_PET-MAD": {"CuO(CF2C(O)CHC(CF3)O)* + F*": 1, "Cu(hfac)* + O*": 1}, "formation_energy_eV": {"reaction": "Cu(solid) + 3 H2O(g) + 5 CH4(g) + 6 HF(g) → CuO(hfac)* + 15.5 H2(g)", "rev-vdW-DF2": 10.09, "r²SCAN+rVV10": 10.44, "optB88-vdW": 9.51, "RPBE": 12.94, "range": "3.43 eV, 32% of their mean size (0.93 eV without RPBE)", "signs": "agree"}, "in_rev-vdW-DF2": {"bonded": "Cu to 3 Cu; O to 3 Cu", "bonds_to_the_slab_Å": {"Cu1–Cu(s)": [2.52, 2.59, 2.75], "O2–Cu(s)": [1.96, 1.97, 1.97]}, "own_bonds_Å": {"Cu1–O2": 1.86, "Cu1–O3": 2.15, "O3–C4": 1.25, "C4–C5": 1.41, "C5–C7": 1.39, "Cu1–O8": 1.88, "C7–O8": 1.28, "C7–C9": 1.54, "C9–F10": 1.35, "C9–F11": 1.35, "C9–F12": 1.36, "C4–C13": 1.55, "C13–F14": 1.34, "C13–F15": 1.35, "C13–F16": 1.36}, "bader_charge_e": -1.03, "bader_charges_e": {"Cu1": 0.76, "O2": -1.01, "O3": -1.1, "C4": 0.88, "C5": -0.04, "C7": 0.79, "O8": -1.1, "C9": 1.75, "F10": -0.62, "F11": -0.63, "F12": -0.64, "C13": 1.74, "F14": -0.64, "F15": -0.62, "F16": -0.64}, "work_function_eV": {"clean": 5.04, "with_it": 5.36}, "d_band_centre_of_the_bonded_atoms_when_clean_eV": -2.45, "largest_move_of_a_slab_atom_Å": 0.13, "wavenumbers_cm-1": "11 19 23 27 33 43 62 76 90 108 113 143 161 203 234 246 257 298 306 335 365 370 430 487 491 503 535 552 585 650 698 713 745 784 800 923 1057 1071 1083 1118 1125 1136 1205 1271 1451 1518 1594 3136", "poses_and_their_eV_above_it_on_the_structures_mesh": [["Cu to 3 Cu; O to 3 Cu", 0.0], ["Cu to 3 Cu; O to 3 Cu; O to 1 Cu", 0.02]], "structure_Å": "Cu1 0.00 0.00 2.13; O2 -1.50 0.69 1.26; O3 -0.80 -1.83 2.92; C4 -0.02 -2.68 3.42; C5 1.35 -2.52 3.73; H6 1.87 -3.36 4.19; C7 2.04 -1.33 3.54; O8 1.65 -0.25 2.99; C9 3.50 -1.24 4.04; F10 3.57 -0.38 5.09; F11 3.99 -2.43 4.44; F12 4.31 -0.76 3.07; C13 -0.65 -4.05 3.79; F14 -1.84 -4.23 3.20; F15 -0.82 -4.14 5.13; F16 0.16 -5.08 3.41; Cu(s) -1.57 -0.83 0.02; Cu(s) -0.19 1.56 0.06; Cu(s) 1.06 -0.75 -0.04; Cu(s) -2.86 1.51 0.11"}, "run_times": ["a search for a fragment's poses with the learned potential PET-MAD (116 atoms): 1,329 s on 16 vCPUs (AMD EPYC).", "relaxations with a learned potential, and not DFT (116 atoms): 43 s on one shared H100.", "rev-vdW-DF2 relaxation of a slab, 5 runs (100 to 116 atoms): 52 to 1,147 s each on 16 vCPUs (AMD EPYC, Intel Xeon).", "rev-vdW-DF2 single point on a slab, with a search for lower electronic states, 3 runs (100 to 116 atoms): 39 to 1,734 s each on 16 vCPUs (AMD EPYC, Intel Xeon).", "r²SCAN+rVV10 single point on a slab, with a search for lower electronic states, 2 runs (100 to 116 atoms): 264 to 328 s each on 16 vCPUs (AMD EPYC).", "optB88-vdW single point on a slab, with a search for lower electronic states, 2 runs (100 to 116 atoms): 115 to 194 s each on 16 vCPUs (AMD EPYC, Intel Xeon).", "RPBE single point on a slab, with a search for lower electronic states, 2 runs (100 to 116 atoms): 118 to 221 s each on 16 vCPUs (Intel Xeon).", "rev-vdW-DF2 force constants of an adsorbate by finite differences in the DFT code, 3 runs (116 atoms): 882 to 2,278 s each on 16 vCPUs (AMD EPYC, Intel Xeon)."]}